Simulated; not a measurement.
{"formula": "BaSr2Cr2O8", "space_group": "C2", "property": "phonon spectrum", "method": {"name": "harmonic phonons by finite displacements in r²SCAN+U", "program": "Our DFT code for the forces and phonopy 4.13 for the dynamical matrices, with our own scripts for the force constants, their interpolation and the sums", "known_error": "In our tests of r²SCAN, 11 of 136 crystals with a measured structure had an imaginary mode, and in 7 crystals whose lowest mode was at 20i to 73i cm⁻¹, VASP's lay within 9 cm⁻¹ of it. Those tests had phonopy's usual interpolation, and not this one, which hasn't been tested against measurement. It's least sure for the softest sound waves, which it can make too stiff or too soft, above all in layers, chains or molecules."}, "notes": ["The force constants are from frozen waves at 6 distinct wavevectors, on a superlattice that is at least 11 Å across.", "The LO–TO splitting is from Born charges and ε∞ found by perturbation theory in our DFT code with PBEsol+U, on the crystal as relaxed in PBEsol+U, with a U of 2.8 eV on Cr, so the longitudinal modes and the highest frequency are less sure than the rest.", "The optical frequencies at Γ are without the shift of the longitudinal modes.", "The zone's boundary is listed only where a wave doubles the cell.", "A negative frequency is an imaginary one.", "Wavevectors q are in the reciprocal axes of the conventional cell.", "The remaining notes are on the crystal's structure and ground state.", "r²SCAN+U can choose the wrong magnetic order, or give one to a crystal that really has none.", "With a U, an order of the d orbitals can distort a crystal far more than it really does."], "caution": "Some of these results are doubtful; see the notes after them.", "values": {"has_imaginary_modes": true, "most_imaginary_frequency_cm-1": -76, "most_imaginary_at": "q = (0, 0, 1/2)", "highest_frequency_cm-1": 914, "optical_frequencies_at_gamma_cm-1": [-75, 53, 72, 82, 97, 101, 112, 112, 132, 134, 136, 152, 163, 178, 182, 200, 201, 208, 259, 279, 314, 326, 334, 351, 367, 370, 394, 430, 745, 746, 784, 785, 804, 845, 848, 865], "highest_longitudinal_frequency_at_gamma_cm-1": 898, "frequencies_at_zone_boundary_cm-1": {"q = (0, 0, 1/2)": [-76, 53, 60, 63, 66, 67, 72, 85, 115, 116, 118, 125, 127, 141, 145, 171, 178, 188, 199, 202, 216, 271, 275, 329, 332, 346, 364, 369, 370, 405, 417, 746, 747, 790, 806, 808, 843, 855, 914], "q = (1/2, 1/2, 1/2)": [31, 70, 73, 80, 84, 92, 97, 107, 111, 129, 135, 143, 152, 156, 160, 172, 183, 186, 193, 209, 238, 263, 284, 306, 329, 332, 351, 355, 376, 395, 413, 742, 770, 781, 790, 822, 827, 857, 902], "q = (1/2, 1/2, 0)": [36, 70, 71, 80, 84, 92, 99, 105, 120, 124, 127, 128, 154, 162, 167, 172, 176, 186, 197, 213, 231, 263, 278, 306, 326, 337, 340, 361, 390, 399, 410, 743, 774, 776, 785, 817, 820, 858, 904], "q = (1, 0, 1/2)": [47, 69, 70, 80, 83, 95, 98, 113, 122, 123, 130, 148, 158, 161, 167, 170, 188, 190, 199, 212, 219, 280, 285, 312, 332, 340, 348, 362, 369, 393, 409, 749, 756, 779, 820, 821, 830, 849, 894], "q = (1, 0, 0)": [51, 67, 71, 78, 85, 91, 98, 109, 111, 134, 135, 142, 145, 154, 170, 182, 188, 190, 192, 216, 228, 279, 295, 300, 334, 339, 357, 361, 367, 378, 411, 742, 761, 778, 828, 836, 837, 862, 870]}, "dispersion_cm-1": {"(ζ, 0, 0)": {"ζ = 0": [-75, 0, 0, 0, 58, 72, 82, 101, 111, 112, 132, 134, 136, 148, 154, 167, 177, 200, 201, 205, 208, 273, 279, 314, 326, 346, 352, 367, 370, 395, 430, 746, 749, 785, 804, 845, 846, 858, 865], "ζ = 1/2*": [31, 49, 53, 70, 72, 87, 91, 104, 108, 124, 127, 136, 145, 149, 158, 173, 187, 193, 197, 206, 212, 277, 288, 307, 333, 345, 350, 362, 372, 387, 420, 744, 757, 781, 816, 832, 844, 856, 876], "ζ = 1": [51, 67, 71, 78, 85, 91, 98, 109, 111, 134, 135, 142, 145, 154, 170, 182, 188, 190, 192, 216, 228, 279, 295, 300, 334, 339, 357, 361, 367, 378, 411, 742, 761, 778, 828, 836, 837, 862, 870]}, "(0, ζ, 0)": {"ζ = 0": [-75, 0, 0, 0, 53, 72, 82, 97, 111, 112, 132, 134, 135, 152, 163, 165, 182, 191, 200, 208, 212, 259, 280, 314, 332, 334, 351, 367, 370, 394, 430, 745, 762, 784, 803, 804, 848, 855, 882], "ζ = 1/2*": [57, 69, 69, 84, 86, 93, 99, 112, 114, 123, 128, 136, 143, 159, 168, 174, 174, 188, 198, 216, 227, 269, 274, 308, 326, 335, 344, 355, 389, 392, 413, 756, 760, 774, 801, 809, 821, 862, 897], "ζ = 1": [51, 67, 71, 78, 85, 91, 98, 109, 111, 134, 135, 142, 145, 154, 170, 182, 188, 190, 192, 216, 228, 279, 295, 300, 334, 339, 357, 361, 367, 378, 411, 742, 761, 778, 828, 836, 837, 862, 870]}, "(0, 0, ζ)": {"ζ = 0": [-75, 0, 0, 0, 53, 72, 82, 97, 101, 111, 112, 132, 134, 136, 153, 163, 177, 200, 201, 208, 224, 259, 279, 318, 326, 351, 360, 367, 370, 397, 430, 746, 750, 785, 796, 812, 845, 865, 898], "ζ = 1/4*": [-76, 34, 35, 54, 70, 73, 81, 89, 91, 114, 115, 128, 130, 135, 154, 170, 177, 195, 199, 205, 221, 263, 278, 322, 329, 349, 363, 368, 370, 399, 425, 746, 748, 787, 799, 812, 845, 858, 907], "ζ = 1/2": [-76, 53, 60, 63, 66, 67, 72, 85, 115, 116, 118, 125, 127, 141, 145, 171, 178, 188, 199, 202, 216, 271, 275, 329, 332, 346, 364, 369, 370, 405, 417, 746, 747, 790, 806, 808, 843, 855, 914]}}, "density_of_states": {"bin_width_cm-1": 50, "percent_of_modes": [2, 15, 16, 15, 5, 5, 9, 9, 3, 0, 0, 0, 0, 0, 2, 7, 7, 4, 1], "percent_imaginary": 0.5}, "mean_frequency_cm-1": null, "zero_point_energy_meV_per_atom": null, "vibrational_entropy_J_per_K_mol_atoms": null, "isochoric_heat_capacity_J_per_K_mol_atoms": null}, "structure": {"cell": {"a": 9.695, "b": 5.607, "c": 7.567, "beta": 115.17}, "sites": [["Ba", "2a", 0, 0, 0], ["Sr", "4c", 0.2042, 0.0135, 0.6134], ["Cr", "4c", 0.0916, 0.511, 0.7741], ["O", "4c", 0.0181, 0.2647, 0.3136], ["O", "4c", 0.0205, 0.7559, 0.3153], ["O", "4c", 0.1734, 0.5322, 0.0204], ["O", "4c", 0.2258, 0.5072, 0.6852]], "relaxed_in": "r²SCAN+U (U = 1 eV on Cr)", "starting_structure": "a calculated one, made by putting other elements into a structure from the Materials Project or the Crystallography Open Database and relaxing it with the learned potential PET-OMat"}, "ground_state": {"method": "r²SCAN+U", "program": "our DFT code", "energy_above_hull_meV_per_atom": 1, "magnetic_order": "ferromagnetic", "kind_of_order_is_decided_in_this_method": false}, "notes_on_the_results": {"notes": ["For the interpolation, each force constant, apart from the dipoles' part, which is summed by Ewald's method, is shared among its pair's periodic images, with weights that fall as the seventh power of their distance, and the shares are then adjusted to meet Born and Huang's conditions of rotational invariance and zero stress. That leaves the modes at the superlattice's own wavevectors as they were calculated.", "There are imaginary modes at 2 of the 6 wavevectors that were calculated. The lowest calculated mode is 76i cm⁻¹ at q = (0, 0, 1/2). It has 100% of its kinetic energy on O. O moves furthest. So the crystal would distort at 0 K, unless zero-point motion prevents it. Heat can make such a structure stable, which harmonic phonons can't show.", "The sums over the modes don't count as values, since they need every mode to be real. With every imaginary mode, which is 0.5% of all, taken as a real one of the same size, the sums over the zone give a mean frequency of 325 cm⁻¹, a zero-point energy of 60.4 meV per atom, and at 298 K an entropy of 25.5 and a heat capacity of 19.7 J/(K·mol of atoms). The lowest gap in the spectrum runs from 238 to 259 cm⁻¹.", "The forces are those of its calculated ferromagnetic order at 0 K.", "Its d or f orbitals are ordered, and how its modes split depends on which of their states the search found.", "The dispersion's lines are in the reciprocal axes of the conventional cell, and run from Γ up to the wave that doubles the primitive cell. A point with * is interpolated, which is least sure for the lowest branches, and can make a real mode imaginary, or an imaginary one real. At ζ = 0 the longitudinal modes have their shift for that direction.", "The remaining notes are on the crystal's structure and ground state.", "The crystal's relaxation began in space group R-3m with 13 atoms in the primitive cell, and didn't keep that symmetry.", "The magnetic order is undecided, since the lowest states are too close to rank with confidence.", "The gap depends on the order: in r²SCAN+U and on the same k-points, another state, with opposed spins and no net moment, has a gap that is 0.12 eV wider.", "In our tests on oxides of tetravalent or pentavalent Cr, so narrow a gap in r²SCAN with a U was typically a quarter of HSE06's. So it may be several times too narrow, though the only one that we could set against measurement was too wide."]}, "run_times": {"this_property": ["Our DFT code, r²SCAN+U single point, 179 runs (spin-polarised): from 35 s (13 atoms, 360 k-points) to 3.6 min (26 atoms, 180 k-points) on 16 vCPUs, summing to 5.4 h.", "Our DFT code, PBEsol+U single point, 4 runs (13 atoms, spin-polarised): from 10 s (30 k-points, light settings) to 16 s (48 k-points) on 4 vCPUs (AMD EPYC), summing to 49 s.", "Our DFT code, PBEsol+U single point, 2 runs (13 atoms, 240 k-points, spin-polarised): 16 to 20 s each on 16 vCPUs (AMD EPYC).", "Our DFT code, PBEsol+U search for the lowest filling of the orbitals, 2 runs (13 atoms, spin-polarised, light settings): 8 s (16 k-points) and 1.7 min (15 k-points) on 4 vCPUs (AMD EPYC).", "Our DFT code, PBEsol+U relaxation (13 atoms, 96 k-points, spin-polarised, 7 steps): 22 s on 16 vCPUs (AMD EPYC).", "Our DFT code, PBEsol+U single point with band energies, 3 runs (13 atoms, 240 k-points, spin-polarised): from 13 s (bands at 15 k-points) to 33 s (bands at 188 k-points) on 16 vCPUs (AMD EPYC), summing to 66 s.", "Our DFT code, PBEsol+U DFPT permittivity and Born charges with their ground state (13 atoms, 240 k-points, further k-points of its own for the field's response, spin-polarised): 2.5 min on 16 vCPUs (AMD EPYC).", "phonopy, phonon spectrum and thermal properties from given force constants (13 atoms): 6 s on 4 vCPUs (AMD EPYC).", "phonopy, phonon spectrum and thermal properties from given force constants (13 atoms): 33 s on 1 vCPU (Intel Xeon).", "phonopy, phonon density of states from given force constants (13 atoms): 11 s on 1 vCPU (Intel Xeon).", "phonopy, phonon dispersion from given force constants (13 atoms): 1 s on 1 vCPU (Intel Xeon).", "Together these used 88 vCPU-hours."]}}